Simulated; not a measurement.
{"formula": "NaLiYb2F8", "space_group": "Cmcm", "property": "refractive index and optical absorption", "method": {"name": "r²SCAN by independent particles, moved to HSE06's gap, without excitons, local fields, phonons or spin–orbit coupling", "program": "dft", "known_error": "We have no test on compounds of ytterbium, and in our tests on 54 other crystals with direct gaps over 1.2 eV, it missed the refractive index measured below the gap by 3% on average."}, "notes": ["Spin–orbit coupling, which is left out, splits a partly filled f shell, and may change the gap and this spectrum markedly.", "The onsets share the error of HSE06's gap. We have no test on such magnets, and in our tests on 44 magnetic insulators of 3d metals HSE06 missed the measured gap by 0.7 eV on average.", "The remaining notes are on the crystal's structure and ground state.", "r²SCAN binds trivalent Yb too weakly, by about 0.6 eV for each Yb atom beyond its usual error, and divalent YbCl₂ by 0.4, in our tests against measurement. It also puts Yb's filled 4f levels too high, which narrows the gap of a compound of divalent Yb or closes it.", "Beside the open 4f shell of trivalent Ce, Eu or Yb, the gap in r²SCAN usually opens at the 4f levels, and was 4 to 8 times too narrow in our tests on five oxides.", "With spin–orbit coupling a gap in r²SCAN is usually too narrow, so it needn't be nearer the real one than the gap without.", "r²SCAN can choose the wrong magnetic order, or give one to a crystal that really has none."], "caution": "Some of these results are doubtful; see the notes after them.", "structure": {"cell": {"a": 10.312, "b": 8.193, "c": 6.941}, "sites": [["Na", "4c", 0, 0.3412, 0.25], ["Li", "4a", 0, 0, 0], ["Yb", "8g", 0.1873, 0.7368, 0.25], ["F", "4c", 0, 0.6099, 0.25], ["F", "4c", 0, 0.9141, 0.25], ["F", "8g", 0.2185, 0.4733, 0.25], ["F", "16h", 0.1375, 0.2004, 0.0507]], "relaxed_in": "r²SCAN", "starting_structure": "a measured one from the Crystallography Open Database"}, "values": {"refractive_index_at_long_wavelengths": 1.42, "electronic_permittivity": 2.03, "refractive_index_at_589_nm": 1.43, "birefringence_at_long_wavelengths": 0.004, "birefringence_at_589_nm": 0.004, "abbe_number": 160, "onset_of_direct_absorption_at_1_per_μm_eV": 6.68, "onset_above_band_gap_eV": 0.03, "onset_of_direct_absorption_at_10_per_μm_eV": 13.77, "direct_absorption_at_589_nm_per_μm": 0, "efficiency_of_an_ideal_solar_cell_0.5_μm_thick_by_direct_absorption_percent": 0.0}, "ground_state": {"method": "r²SCAN", "program": "dft", "energy_above_hull_meV_per_atom": 15, "magnetic_order": "ferromagnetic", "kind_of_order_is_decided_in_this_method": false}, "notes_on_the_results": {"notes": ["The shift to HSE06's gap, of 5.52 eV, is probably set by d or f levels. It would then be false for the other transitions, and this spectrum far from the real one.", "Every transition is moved up by 5.52 eV, which makes the least direct gap 6.67 eV, as in HSE06. That is also its band gap, to within 0.02 eV.", "The transition across r²SCAN's least direct gap, at Γ, is forbidden or nearly so: its Kane energy 2|p|²/m is under 0.01 eV. No transition at that point up to 3.0 eV higher has a mean Kane energy of 1 eV.", "The polarisations' onsets lie close together: their spread, from where one reaches 1 per μm to where all do, is 0.02 eV.", "Up to 14 eV, the mean ε₂, smoothed, has a peak of 0.19 at 8.6 eV.", "The shift exceeds the gap that it corrects, so the strength of the absorption near the edge is uncertain. Where that absorption is strong, the index is uncertain too, even at long wavelengths. In a magnet one shift for all transitions is crude, and those within an ion's own shell, which colour many such crystals, are missing. r²SCAN misplaces the f levels of Yb, so the transitions from or to them are unreliable.", "The remaining notes are on the crystal's structure and ground state.", "The magnetic order is undecided, since the lowest states are too close to rank with confidence."]}, "run_times": {"this_property": ["HSE06 single point with band energies (24 atoms, 36 k-points, bands at 4 k-points, spin-polarised): 11 min on 16 vCPUs (AMD EPYC).", "r²SCAN single point with independent-particle optics, 2 runs (24 atoms, 160 k-points, spin-polarised): 1.7 min (1 k-point for the optics, 51 empty bands) and 9.3 min (86 empty bands) on 16 vCPUs (AMD EPYC).", "Together these used 5.8 vCPU-hours."]}}